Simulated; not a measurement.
{"title": "On GaN(0001), with three F for every four top Ga atoms, one Ga atom takes 3 Br in exchange for the surface's halide", "sort": "ligand exchange", "process": "A model of a step in thermal atomic layer etching. Materials and reagents are varied systematically, so this pair needn't be a known or workable etch.", "surface": "GaN(0001), with three F for every four top Ga atoms. The reacting atom is one of the top Ga atoms, chosen for its bonds to F. It starts with 3 N and 3 F as neighbours, of which no F is terminal.", "notation": "Each energy is that of its equation's right side less the left, so it's negative where energy is released. What isn't in square brackets is a gas.", "series": [{"series": "On fluorides and fluorinated surfaces, a metal atom takes 3 Br in exchange for the surface's halide", "what_changes": "the surface", "here": "GaN(0001), with three F for every four top Ga atoms"}, {"series": "On GaN(0001), with three F for every four top Ga atoms, one Ga atom takes 3 of an anionic ligand in exchange for the surface's halide", "what_changes": "the ligand", "here": "Br"}, {"series": "On GaN(0001), with three F for every four top Ga atoms, one Ga atom takes one Br after another", "what_changes": "their number", "here": 3}, {"series": "On fluorides and fluorinated surfaces, a metal atom takes as many Br as its valence", "what_changes": "the surface", "here": "GaN(0001), with three F for every four top Ga atoms"}], "method": {"slab": "The slab was cut from the bulk crystal, with 4 bilayers, and H on three in four of the back's N atoms, which fills its bands. The lowest 2 bilayers and those H are held. A search with a learned potential then led to a lower form of its top, which DFT confirmed and relaxed. For this record DFT relaxed all but the 76 held atoms of the slab's 152 (Ga₆₄N₆₄H₁₂F₁₂), in a periodic cell of 12.71 by 12.71 Å at 120° (1.40 nm²) that is 30 Å high.", "dft": "Plane-wave PAW DFT in our DFT code, with a cutoff of 570 eV (around which the plane waves fade out), the Γ point alone, Gaussian smearing of 0.02 eV and a dipole correction. Each gas is one molecule in a box, at the same cutoff. Structures were converged on r²SCAN+rVV10's own forces, to 0.03 eV/Å unless a doubt says otherwise, by our optimiser, in which a learned potential only chooses the next point. Each energy is then a single point with a search for lower electronic states, magnetic ones included. The values in HSE06-D3(BJ), rev-vdW-DF2, RPBE and ωB97M-V are such single points on r²SCAN+rVV10's structures, and not those methods' own minima or saddles. RPBE has no dispersion term, so can put a state that dispersion binds, as it does a large adsorbed molecule, far too high.", "search": "Each changed surface was searched with the potential PET-MAD-S 1.6, learned from r²SCAN without spin, with D3(BJ) added, in 432 relaxations from random starts, short hot dynamics, ligands placed anew and hops of anions. Only forms in which every ligand is whole and bonded to the reacting atom, and no other metal atom has moved by over 1.6 Å, were counted. Those counts include a deeper search, from new starts and with more moves of anions, for the surface with 2 Br on its Ga atom and 2 F fewer and the surface with 3 Br on its Ga atom and 3 F fewer. Molecules' shapes and spins were searched with the learned potential OrbMol-v2. DFT relaxed the lowest one or few of each, and its own lowest is given. A lower form may exist."}, "known_errors": ["This sort missed our check against the temperatures at which chlorosilanes and TiCl₄ begin to etch fluoride powders, which tests only an order. Over 17 cases, the energy of an atom's whole removal from one flat face in r²SCAN+rVV10 put 28 of 38 like pairs (74%) in the measured order, where the mark was 75% and chance gives 50%. Those cases rest on seven slabs, and no other ligand or sort of surface was tested.", "A search with twice the effort and another seed led DFT to a form of one of the changed surfaces over 0.1 eV lower in 11 of 46 repeated cases (by up to 1.33 eV). Those repeats were made without any deeper search. On halides, slabs with 1.5 to 2.1 times the atoms changed 12 cases' energies by 0.076 eV on average (2.1% of their mean size), and by at most 0.22. VASP, on the same structures and where it found the same total moments, changed 26 cases' energies by 0.035 eV on average (1.3% of their mean size), and by at most 0.18. A finer k-mesh changed 24 cases' energies by 0.007 eV on average (0.2% of their mean size), and by at most 0.08.", "With two or more ligands on the atom, one search alone can miss a far lower form. ", "Molecules and crystals passed our check of the changes between like cases, against measured or tabulated enthalpies, which include the vibrations that these energies lack. r²SCAN+rVV10's mean errors, with their shares of the enthalpies' mean size, were 0.17 eV (5%) for 19 sublimations of halides, 0.10 eV (9%) for 13 gaseous dimers and adducts, 0.31 eV (33%) for 9 gas reactions that each exchange two to four F for Cl (half of it from InF₃ alone) and 0.33 eV (35%) for 4 reactions that form gaseous acetylacetonates. In the first two groups its values mostly lie above the enthalpies. On r²SCAN+rVV10's structures the four shares were 4, 8, 50 and 52% in HSE06-D3(BJ); 11, 10, 39 and 46% in rev-vdW-DF2; 43, 42, 41 and 53% in RPBE; 4, 5, 35 and 24% in ωB97M-V.", "Energies are electronic ones, extrapolated to no smearing, with no zero-point, thermal or entropy terms and no spin–orbit coupling. They hold for this slab and coverage, and the slab's size wasn't varied for this case.", "These are differences between minima. No barrier was calculated, nor any decomposition of the ligands, and each gas is the one written molecule, though some would condense or form larger ones."], "doubts": ["The slab is undoped, so the field of the crystal's spontaneous polarisation isn't screened by carriers."], "values": [{"quantity": "energy to take up the last ligand from its acid", "definition": "[the surface with 2 Br on its Ga atom and 2 F fewer] + HBr → [the surface with 3 Br on its Ga atom and 3 F fewer] + HF", "eV": {"r²SCAN+rVV10": -0.49, "HSE06-D3(BJ)": -0.76, "rev-vdW-DF2": -0.49, "RPBE": -0.27, "ωB97M-V": -0.54}, "agreement": "The 4 methods with dispersion agree on the sign, and span 0.27 eV, or 55% of r²SCAN+rVV10's value. RPBE, without dispersion, has the same sign as r²SCAN+rVV10."}, {"quantity": "energy to take up the last ligand from another reagent", "definition": "[the surface with 2 Br on its Ga atom and 2 F fewer] + SiBr₄ → [the surface with 3 Br on its Ga atom and 3 F fewer] + SiFBr₃", "eV": {"r²SCAN+rVV10": -1.04, "HSE06-D3(BJ)": -1.17, "rev-vdW-DF2": -0.97, "RPBE": -0.73, "ωB97M-V": -1.07}, "agreement": "The 4 methods with dispersion agree on the sign, and span 0.20 eV, or 19% of r²SCAN+rVV10's value. RPBE, without dispersion, has the same sign as r²SCAN+rVV10."}], "notes": ["In the search for the surface with 2 Br on its Ga atom and 2 F fewer, the learned potential met a form 0.11 eV below its own lowest, in which a ligand was no longer bonded to the reacting atom, and which DFT didn't calculate. That form was passed over, so the state may be metastable.", "With 2 Br, a ligand is mainly bonded to a neighbouring Ga atom.", "In the search for the surface with 3 Br on its Ga atom and 3 F fewer, the learned potential met a form 0.12 eV below its own lowest, in which a ligand was no longer bonded to the reacting atom, and which DFT didn't calculate. That form was passed over, so the state may be metastable.", "With 3 Br, 1 of the surface's own F has gone to a new site, and that state's energy includes this, on which the methods can differ much.", "With 3 Br, a ligand is mainly bonded to a neighbouring Ga atom."], "states": {"about": "All of these are r²SCAN+rVV10's, unless a key names another method. An atom's number is its place in the cell, and a bonded neighbour is any atom within about 1.3 times the sum of the covalent radii. A slab's gap and edges are those of the whole thin slab at its k-points, surface states and underside included, so they aren't the material's own. The dipole is the whole cell's, and is positive where its positive end is on top. Numbers differ from state to state. Positions are those of the reacting atom, its ligands and their bonded neighbours, or of the atoms around a vacancy, with the vacuum along +z.", "each": [{"state": "the starting surface", "formula": "Ga₆₄N₆₄H₁₂F₁₂", "bonded_neighbours_Å": {"Ga127": "N107 1.98, N111 1.98, N100 1.99, F144 2.08, F147 2.12, F151 2.23"}, "bonds_that_tie_it_to_the_surface_Å": {"Ga127": [1.98, 1.98, 1.99, 2.08, 2.12, 2.23]}, "bader_charges_e": {"Ga127": 1.9}, "gap_eV": {"r²SCAN+rVV10": 2.46, "HSE06-D3(BJ)": 3.31}, "band_edges_from_the_vacuum_eV": {"r²SCAN+rVV10": {"highest_filled": -8.17, "lowest_empty": -5.71}, "HSE06-D3(BJ)": {"highest_filled": -8.77, "lowest_empty": -5.46}}, "dipole_e_Å": -3.0, "positions_Å": "N100 4.76 9.99 14.63; N107 3.06 7.34 14.71; N111 1.66 10.11 14.63; Ga127 3.17 9.15 15.49; F144 3.44 10.85 16.66; F147 4.53 8.06 16.69; F151 1.40 8.51 16.68"}, {"state": "the surface with 2 Br on its Ga atom and 2 F fewer", "formula": "Ga₆₄N₆₄H₁₂Br₂F₁₀", "other_starts_relaxed_by_dft_lie_higher_by_eV": [0.0, 0.0, 0.0], "bonded_neighbours_Å": {"Ga127": "N107 1.93, N111 1.93, N100 1.99, F149 2.06, Br152 2.97, Br151 2.98"}, "bonds_that_tie_it_to_the_surface_Å": {"Ga127": [1.93, 1.93, 1.99, 2.06]}, "ligands'_bonds_to_metal_atoms_Å": ["Br: Br151–Ga116 2.60, Br151–Ga123 2.57, Br151–Ga127 2.98", "Br: Br152–Ga120 2.60, Br152–Ga121 2.57, Br152–Ga127 2.97"], "rise_from_its_starting_place_Å": -0.09, "bader_charges_e": {"Ga127": 1.75, "Br151": -0.48, "Br152": -0.47, "sum over the ligands": -0.95}, "gap_eV": {"r²SCAN+rVV10": 2.52, "HSE06-D3(BJ)": 3.35}, "dipole_e_Å": -2.88}, {"state": "the surface with 3 Br on its Ga atom and 3 F fewer", "formula": "Ga₆₄N₆₄H₁₂Br₃F₉", "other_starts_relaxed_by_dft_lie_higher_by_eV": [0.03, 0.03, 0.03], "bonded_neighbours_Å": {"Ga127": "N100 1.92, N111 1.93, N107 1.93, Br150 2.97, Br151 2.99"}, "bonds_that_tie_it_to_the_surface_Å": {"Ga127": [1.92, 1.93, 1.93]}, "ligands'_bonds_to_metal_atoms_Å": ["Br: Br150–Ga116 2.58, Br150–Ga123 2.61, Br150–Ga127 2.97", "Br: Br151–Ga115 2.63, Br151–Ga117 2.55, Br151–Ga127 2.99", "Br: Br152–Ga120 2.78, Br152–Ga121 2.48, Br152–Ga127 3.01"], "rise_from_its_starting_place_Å": -0.13, "bader_charges_e": {"Ga127": 1.66, "Br150": -0.48, "Br151": -0.48, "Br152": -0.51, "sum over the ligands": -1.47}, "gap_eV": {"r²SCAN+rVV10": 2.54, "HSE06-D3(BJ)": 3.37}, "band_edges_from_the_vacuum_eV": {"r²SCAN+rVV10": {"highest_filled": -7.99, "lowest_empty": -5.45}, "HSE06-D3(BJ)": {"highest_filled": -8.6, "lowest_empty": -5.23}}, "dipole_e_Å": -2.84, "positions_Å": "N100 4.73 10.09 14.74; N107 3.17 7.34 14.73; N111 1.58 10.07 14.71; Ga115 0.00 9.20 15.37; Ga116 6.29 9.15 15.36; Ga117 1.56 6.48 15.36; Ga120 4.80 11.93 15.45; Ga121 1.62 11.89 15.37; Ga123 4.75 6.43 15.39; Ga127 3.16 9.17 15.35; Br150 5.06 8.10 17.37; Br151 1.26 8.03 17.36; Br152 2.92 11.36 17.41"}, {"state": "HBr", "formula": "HBr", "bonded_neighbours_Å": {"H1": "Br2 1.42"}, "bader_charges_e": {"H1": 0.13, "Br2": -0.13}}, {"state": "HF", "formula": "HF", "bonded_neighbours_Å": {"H1": "F2 0.92"}, "bader_charges_e": {"H1": 0.72, "F2": -0.72}}, {"state": "SiBr₄", "formula": "SiBr₄", "bonded_neighbours_Å": {"Si1": "Br4 2.19, Br3 2.19, Br5 2.19, Br2 2.19"}, "bader_charges_e": {"Si1": 2.72, "Br5": -0.68}}, {"state": "SiFBr₃", "formula": "SiBr₃F", "bonded_neighbours_Å": {"Si1": "F2 1.58, Br3 2.18, Br4 2.18, Br5 2.18"}, "bader_charges_e": {"Si1": 2.94, "F2": -0.86, "Br5": -0.69}}]}, "run_times": ["r²SCAN+rVV10 relaxation in our DFT code, with the learned potential PET-MAD choosing the steps, 9 runs (152 atoms): 65 to 215 s each on 16 vCPUs (AMD EPYC, Intel Xeon).", "r²SCAN+rVV10 single point in our DFT code, with a search for lower electronic states, 9 runs (152 atoms): 97 to 266 s each on 16 vCPUs (AMD EPYC, AMD EPYC 9755, Intel Xeon, Intel Xeon 6975P-C).", "search for low forms with the learned potential PET-MAD and D3(BJ), 6 runs (152 atoms): 1,043 to 3,516 s each on 16 vCPUs (AMD EPYC, Intel Xeon).", "rev-vdW-DF2 single point in our DFT code, with a search for lower electronic states, 3 runs (152 atoms): 93 to 170 s each on 16 vCPUs (Intel Xeon, Intel Xeon 6975P-C).", "RPBE single point in our DFT code, with a search for lower electronic states, 3 runs (152 atoms): 63 to 164 s each on 16 vCPUs (AMD EPYC, Intel Xeon, Intel Xeon 6975P-C).", "HSE06-D3(BJ) single point in our DFT code, with a search for lower electronic states (152 atoms): 371 s on 16 vCPUs (AMD EPYC).", "ωB97M-V single point in our DFT code, with a search for lower electronic states (152 atoms): 1,435 s on 16 vCPUs (Intel Xeon).", "HSE06-D3(BJ) single point in our DFT code, with a search for lower electronic states, 2 runs (152 atoms): 18 to 21 s each on one H100.", "ωB97M-V single point in our DFT code, with a search for lower electronic states, 2 runs (152 atoms): 39 to 41 s each on one H100.", "search for a molecule's low forms with the learned potential OrbMol-v2, 4 runs (2 to 5 atoms): 9 to 16 s each on 8 vCPUs (AMD EPYC, Intel Xeon).", "r²SCAN+rVV10 relaxation of a molecule in our DFT code, with the learned potential OrbMol-v2 choosing the steps, 4 runs (2 to 5 atoms): 12 to 17 s each on 16 vCPUs (AMD EPYC).", "r²SCAN+rVV10 single point of a molecule in our DFT code, with a search for lower electronic states, 4 runs (2 to 5 atoms): 32 to 37 s each on 8 vCPUs (AMD EPYC).", "rev-vdW-DF2 single point of a molecule in our DFT code, with a search for lower electronic states, 4 runs (2 to 5 atoms): 18 to 25 s each on 8 vCPUs (AMD EPYC).", "RPBE single point of a molecule in our DFT code, with a search for lower electronic states, 4 runs (2 to 5 atoms): 9 to 13 s each on 8 vCPUs (AMD EPYC).", "HSE06-D3(BJ) single point of a molecule in our DFT code, with a search for lower electronic states, 2 runs (2 atoms): 19 to 21 s each on 8 vCPUs (AMD EPYC).", "ωB97M-V single point of a molecule in our DFT code, with a search for lower electronic states, 2 runs (2 atoms): 59 to 66 s each on 8 vCPUs (AMD EPYC).", "HSE06-D3(BJ) single point of a molecule in our DFT code, with a search for lower electronic states, 2 runs (5 atoms): 11 s each on one H200.", "ωB97M-V single point of a molecule in our DFT code, with a search for lower electronic states (5 atoms): 17 s on one H100.", "ωB97M-V single point of a molecule in our DFT code, with a search for lower electronic states (5 atoms): 17 s on one H200."]}